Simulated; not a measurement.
{"formula": "As2Te3", "space_group": "C2/m", "property": "a dopant's or impurity's charge states, levels and formation energy", "of": {"defect": "interstitial W"}, "series": ["Guests between the atoms in As2Te3 (C2/m)", "W between the atoms in different crystals"], "results": {"r²SCAN+rVV10": {"method": {"name": "r²SCAN+rVV10 supercell at one k-point, searched from several starting structures in PBEsol, corrected for its size, and set against HSE06's band edges", "program": "VASP 6.6.1 for the supercells and the alignment of the band edges, and our DFT code for the host's permittivities, gap in HSE06 and competing phases, with our own scripts for the search, the relaxations and the size correction", "known_error": "As it's run here, against 10 measured levels of interstitials (all in Si or Ge), this method was 0.08 eV off on average, or 7% of the gap (18% at worst), where guessing mid-gap is 27% off. Any that it didn't find in the gap (2) count as at its edge. That passed our mark. As it's run here, against 33 measured levels of 4d and 5d metals on a site (21 in Si or Ge), this method was 0.18 eV off on average, or 14% of the gap (35% at worst), and mostly too high, where guessing mid-gap is 26% off. Any that it didn't find in the gap (5) count as at its edge. That passed our mark. For impurities of all sorts it missed our pass mark in Ge, since it lacked over a fifth of the levels and it often mistook the change from one guest to another: 29 levels were 24% of the gap off on average, and mostly too high. The tests of the method as it's run here weren't blind: the calculation, and our rules for which values count, were refined after results on those cases had been seen, though nothing was fitted to them. Formation energies were checked only for 8 interstitial 3d metals in Si, and were 0.43 eV (16%) from measured ones on average, and mostly too low.", "formation_energies": "They are VASP's, and aren't shifted to our DFT code's, since no repeat in that code gave one. Only one of the host's elements is set by our DFT code's formation energy of the host. VASP's PAW files here are lighter, and on 247 binary compounds such files' formation energies differed from our DFT code's by 2% on average, but by up to 0.6 eV an ion in oxides."}, "values": {"stable_charges": null, "transition_levels": null, "formation_energy_with_fermi_level_at_valence_band_top_eV": null, "formation_energy_with_fermi_level_in_mid_gap_eV": null}}, "HSE06": {"method": {"name": "HSE06 supercell at one k-point, with the atoms relaxed from where r²SCAN+rVV10 left them after a search in PBEsol, and also from where the other hybrid did, and corrected for its size", "program": "Our DFT code, after the semilocal runs in VASP 6.6.1, with our own scripts for the search, the relaxations and the size correction", "known_error": "As it's run here, against 9 measured levels of interstitials (all in Si or Ge), this method was 0.13 eV off on average, or 12% of the gap (28% at worst), where guessing mid-gap is 26% off. Any that it didn't find in the gap (2) count as at its edge. That missed our pass mark, since it lacked over a fifth of the levels. It gave no value for 1 more. As it's run here, against 33 measured levels of 4d and 5d metals on a site (21 in Si or Ge), this method was 0.12 eV off on average, or 10% of the gap (32% at worst), and mostly too high, where guessing mid-gap is 26% off. Any that it didn't find in the gap (6) count as at its edge. That passed our mark. For impurities of all sorts it missed our pass mark in Ge, since it lacked over a fifth of the levels and it often mistook the change from one guest to another: 30 levels were 24% of the gap off on average, and mostly too high. The tests of the method as it's run here weren't blind: the calculation, and our rules for which values count, were refined after results on those cases had been seen, though nothing was fitted to them."}, "values": {"stable_charges": null, "transition_levels": null}}, "DD-RSH-CAM": {"method": {"name": "DD-RSH-CAM supercell at one k-point, with the atoms relaxed from where r²SCAN+rVV10 left them after a search in PBEsol, and also from where the other hybrid did, and corrected for its size", "program": "Our DFT code, after the semilocal runs in VASP 6.6.1, with our own scripts for the search, the relaxations and the size correction", "known_error": "As it's run here, against 9 measured levels of interstitials (all in Si or Ge), this method was 0.23 eV off on average, or 20% of the gap (54% at worst), and mostly too high, where guessing mid-gap is 26% off. Any that it didn't find in the gap (2) count as at its edge. That missed our pass mark, since it lacked over a fifth of the levels. It gave no value for 1 more. As it's run here, against 31 measured levels of 4d and 5d metals on a site (21 in Si or Ge), this method was 0.17 eV off on average, or 13% of the gap (32% at worst), and mostly too high, where guessing mid-gap is 25% off. Any that it didn't find in the gap (6) count as at its edge. That passed our mark. It gave no value for 2 more. For impurities of all sorts it missed our pass mark in Ge, since it lacked over a fifth of the levels and it often mistook the change from one guest to another: 30 levels were 23% of the gap off on average, and mostly too high. The tests of the method as it's run here weren't blind: the calculation, and our rules for which values count, were refined after results on those cases had been seen, though nothing was fitted to them."}, "values": {"stable_charges": null, "transition_levels": null}}}, "explaining_quantities": {"about": "These are for the first supercell, and the charges that came out stable, except those whose energy is only an estimate. Each functional relaxes from the last one's structure, and stops once it's predicted to gain under 8 meV more (16 in r²SCAN, after its first step), so distances may be a few hundredths of an Å off its own minimum, or still the last one's. One k-point can split bonds that should be equal, by as much as 6% for a soft centre in a narrow gap, and so a splitting of that size doesn't show a real distortion. A guest's move off its site may be false too. Orbitals are Kohn–Sham ones at the supercell's one k-point, which misses the band edges, and count from that functional's own valence-band top with no correction for the cell's charge, so they aren't transition levels. The nearest atoms needn't all be bonded.", "host_band_edges_on_r²SCAN+rVV10's_structure_with_the_mean_potentials_aligned": {"r²SCAN+rVV10": {"valence_band_top_eV": 0.0, "conduction_band_bottom_eV": 0.52}, "HSE06": {"conduction_band_bottom_eV": 0.61}}, "r²SCAN+rVV10": {"moments_and_shares": "within VASP's atomic spheres", "by_charge": {"+4": {"is_settled": false, "nearest_atoms_Å": {"Te": [2.72, 2.75, 2.82], "As": [2.6, 2.64, 2.77]}, "largest_move_of_a_host_atom_Å": 0.8, "the_cell's_moment_μB": 0, "highest_filled_orbital": {"eV": -0.22, "percent_on_the_guest": 2}, "lowest_empty_orbital": {"percent_on_the_guest": 30}}, "+1": {"is_settled": false, "nearest_atoms_Å": {"As": [2.59, 2.61], "Te": [2.64, 2.66, 2.81, 2.87]}, "largest_move_of_a_host_atom_Å": 0.64, "the_cell's_moment_μB": 1, "moment_on_the_guest_μB": 0.71, "highest_filled_orbital": {"eV": 0.19, "percent_on_the_guest": 44}, "lowest_empty_orbital": {"eV": 0.58, "percent_on_the_guest": 22}}, "0": {"is_settled": false, "nearest_atoms_Å": {"As": [2.6], "Te": [2.65, 2.71, 2.83, 2.85]}, "largest_move_of_a_host_atom_Å": 0.65, "the_cell's_moment_μB": 0, "highest_filled_orbital": {"percent_on_the_guest": 41}, "lowest_empty_orbital": {"eV": 0.59, "percent_on_the_guest": 33}}}}, "HSE06": {"moments_and_shares": "Hirshfeld's and Voronoi's, in our DFT code", "by_charge": {"+4": {"is_settled": false, "nearest_atoms_Å": {"Te": [2.7, 2.74, 2.81], "As": [2.61, 2.65, 2.73]}, "largest_move_of_a_host_atom_Å": 0.89, "the_cell's_moment_μB": 0, "highest_filled_orbital": {"eV": -0.25, "percent_on_the_guest": 2}, "lowest_empty_orbital": {"eV": 0.68, "percent_on_the_guest": 19}}, "+3": {"is_settled": false, "nearest_atoms_Å": {"Te": [2.75, 2.76, 2.77], "As": [2.57, 2.63, 2.89]}, "largest_move_of_a_host_atom_Å": 0.89, "the_cell's_moment_μB": 1, "moment_on_the_guest_μB": 0.58, "highest_filled_orbital": {"eV": -0.09, "percent_on_the_guest": 22}, "lowest_empty_orbital": {"eV": 0.75, "percent_on_the_guest": 18}}, "+1": {"is_settled": false, "nearest_atoms_Å": {"As": [2.6, 2.62], "Te": [2.65, 2.66, 2.81, 2.84]}, "largest_move_of_a_host_atom_Å": 0.65, "the_cell's_moment_μB": 1, "moment_on_the_guest_μB": 0.77, "highest_filled_orbital": {"eV": 0.1, "percent_on_the_guest": 26}, "lowest_empty_orbital": {"eV": 0.88, "percent_on_the_guest": 14}}, "0": {"is_settled": false, "nearest_atoms_Å": {"As": [2.59], "Te": [2.67, 2.74, 2.83, 2.84]}, "the_cell's_moment_μB": 2, "moment_on_the_guest_μB": 1.19, "highest_filled_orbital": {"eV": 0.27, "percent_on_the_guest": 18}, "lowest_empty_orbital": {"percent_on_the_guest": 8}}}}, "DD-RSH-CAM": {"moments_and_shares": "Hirshfeld's and Voronoi's, in our DFT code", "by_charge": {"+4": {"is_settled": false, "nearest_atoms_Å": {"Te": [2.72, 2.76, 2.82], "As": [2.61, 2.64, 2.75]}, "largest_move_of_a_host_atom_Å": 0.81, "the_cell's_moment_μB": 0, "highest_filled_orbital": {"percent_on_the_guest": 1}, "lowest_empty_orbital": {"eV": 0.5, "percent_on_the_guest": 18}}, "+3": {"is_settled": false, "nearest_atoms_Å": {"Te": [2.76, 2.78, 2.81], "As": [2.57, 2.62, 2.77]}, "largest_move_of_a_host_atom_Å": 0.88, "the_cell's_moment_μB": 1, "moment_on_the_guest_μB": 0.49, "highest_filled_orbital": {"eV": -0.11, "percent_on_the_guest": 18}, "lowest_empty_orbital": {"eV": 0.5, "percent_on_the_guest": 17}}, "+1": {"is_settled": false, "nearest_atoms_Å": {"As": [2.6, 2.61], "Te": [2.66, 2.67, 2.81, 2.85]}, "largest_move_of_a_host_atom_Å": 0.64, "the_cell's_moment_μB": 1, "moment_on_the_guest_μB": 0.78, "highest_filled_orbital": {"eV": 0.07, "percent_on_the_guest": 25}, "lowest_empty_orbital": {"eV": 0.69, "percent_on_the_guest": 15}}, "0": {"is_settled": false, "nearest_atoms_Å": {"As": [2.59], "Te": [2.69, 2.73, 2.84, 2.84]}, "the_cell's_moment_μB": 2, "moment_on_the_guest_μB": 1.16, "highest_filled_orbital": {"eV": 0.27, "percent_on_the_guest": 16}, "lowest_empty_orbital": {"eV": 0.76, "percent_on_the_guest": 7}}}}}, "structure": {"host": {"relaxed_in": "r²SCAN+rVV10", "relaxed_by": "our DFT code", "cell": {"a": 14.613, "b": 4.022, "c": 9.989, "beta": 94.73}, "sites": [["As", "4i", 0.1175, 0, 0.4386], ["As", "4i", 0.2951, 0, 0.8586], ["Te", "4i", 0.1283, 0, 0.9679], ["Te", "4i", 0.2785, 0, 0.3361], ["Te", "4i", 0.4653, 0, 0.7121]], "starting_structure": "a measured one from the Crystallography Open Database"}, "defect_in_r²SCAN+rVV10": {"supercell_vectors_Å": [[-0.856, 0.0, 9.952], [7.307, -10.054, 0.024], [7.307, 10.054, 0.024]], "the_16_nearest_atoms_from_the_guest_by_charge_Å": {"+4, not settled": [["Te", 1.35, 2.08, -0.48], ["As", -2.0, 1.57, 0.55], ["As", 0.26, -0.25, -2.61], ["Te", 0.73, -2.6, -0.28], ["Te", -2.54, -0.43, -0.96], ["As", 2.02, -0.32, 1.87], ["Te", -0.41, -0.26, 2.78], ["As", -1.57, -3.01, 0.94], ["Te", 2.69, -0.43, -3.62], ["Te", -0.89, 1.69, -4.13], ["As", -0.09, 3.83, -2.47], ["Te", -0.96, -2.25, -3.89], ["Te", -2.69, 3.59, -1.17], ["Te", -0.08, 3.69, 2.85], ["As", 2.39, 3.76, 1.95], ["Te", 3.31, 1.62, 3.23]], "+1, not settled": [["As", 0.56, -0.05, -2.48], ["As", -0.76, -2.29, 0.95], ["As", -1.69, 1.82, 0.79], ["Te", 1.74, 1.99, -0.1], ["Te", -2.51, 0.05, -0.89], ["Te", 1.69, -2.24, 0.03], ["Te", 0.54, -0.04, 2.82], ["As", 3.12, -0.13, 2.27], ["Te", 3.1, -0.12, -3.14], ["Te", -0.34, -2.14, -3.85], ["Te", -0.34, 2.01, -3.94], ["As", 0.71, 3.97, -2.02], ["Te", -2.04, 3.97, -0.82], ["Te", -2.0, -4.06, -0.75], ["As", 0.63, -4.25, -2.05], ["Te", -3.17, -0.09, 3.7]], "0, not settled": [["As", 0.47, -0.15, -2.45], ["As", -0.77, -2.28, 0.81], ["As", -1.58, 1.88, 0.84], ["Te", -2.51, 0.17, -0.84], ["Te", 1.88, 1.94, -0.22], ["Te", 1.78, -2.19, 0.07], ["Te", 0.55, -0.04, 2.8], ["As", 3.13, -0.18, 2.21], ["Te", 3.02, -0.14, -3.07], ["Te", -0.28, 1.99, -3.9], ["As", 0.85, 3.93, -1.98], ["Te", -1.91, 4.0, -0.78], ["Te", -0.4, -2.24, -4.0], ["Te", -1.89, -4.16, -0.84], ["Te", -3.05, -0.09, 3.71], ["As", 0.71, -4.35, -2.15]]}}}, "notes": {"on all the methods": ["Charges from +6 to −4 were calculated, in a supercell of 50 atoms whose images lie 10.0 Å apart. There, at one mean-value k-point, away from Γ, VASP relaxed 102 defect structures with PBEsol, and then, with r²SCAN+rVV10, the best at each charge that the defect held. A relaxation stops, often at its first step in the second functional, once it is predicted to gain under 4 meV more in the first or 8 meV in the second (16 after its first step), and that gain is counted. One that runs out of steps may have up to 50 meV left. The size correction (after Kumagai and Oba) uses a static permittivity of 21 to 140 by axis.", "Only its likeliest places were calculated, so a lower one may have been missed.", "A guest that takes a host atom's site, and leaves that atom between the others, can count as this defect too, but the search often misses such forms. The values aren't compared with those of the two as separate defects, which may cost less.", "Only the nearest neighbours are listed, so longer bonds may be left out.", "Every value leaves out spin–orbit coupling, which in r²SCAN+rVV10 narrows the host's gap by 0.14 eV (26%). It is strong in the 5d shell of W, so any level or spin that involves that shell is less sure.", "The host was relaxed with its symmetry kept. On a coarser k-mesh that both codes took, VASP's gap with the supercell's PAW files differs from our DFT code's in HSE06 by −0.042 eV (−5.5%), and in DD-RSH-CAM by −0.019 eV (−3.1%). The conduction-band bottom is set by our DFT code's gap, so depths below it from VASP's cells would change by as much against VASP's own.", "DD-RSH-CAM's share of exact exchange comes from the electronic permittivity in r²SCAN, and wasn't made self-consistent. Fitted to the screening in the random-phase approximation on r²SCAN's bands, its inverse range is 1.20 Å⁻¹.", "The search can miss a lower structure. In the quickest 59 settled defects of a random sample, twelve further random starting structures at each charge that they held lowered the least energy at some Fermi level by over 0.1 eV in 8, in r²SCAN's first supercell, and by up to 1.3 eV (26% of that gap). This record's search had no such random structures.", "These energies are the first supercell's alone, at one k-point. ", "To scale any error here, 0.1 eV is 13% of this crystal's gap in HSE06. The tests and other runs of ours that the methods' notes cite mostly used earlier builds of the programs."], "on r²SCAN+rVV10": ["The band edges are HSE06's, by our DFT code, 0.8 eV apart, with the top placed by VASP. Aligned by the mean electrostatic potential, HSE06's valence-band top lies 0.15 eV below r²SCAN+rVV10's, and its conduction-band bottom 0.09 eV above r²SCAN+rVV10's, whose gap is 0.52 eV with the supercell's settings. Unless it is said below, a deep level stays put while those edges move, so its depth changes by that edge's shift.", "The defect's levels aren't settled, since at a charge of +4, +2, −1, −2, −3 and −4 a rearrangement reached the far half of the cell. Started from the same rearrangement, the perfect supercell gains nothing that matters in PBEsol, so the rearrangement is the defect's own, and reaches too far for this cell.", "The study goes on without counting those runs of the defect, so none of the numbers below is settled. That leaves no calculated state at a charge of −1 and −2, though one there may be stable. It may lie far lower, so any formation energy below may be far too high, and any charge beyond those that were calculated is a guess. As the Fermi level rises through the gap, the defect's charge goes from +4 to +1, then 0. (+4/+1) lies 0.21 eV above the valence-band top and 0.55 eV below the conduction-band bottom. It takes more than one electron at once (negative U), and there the charge +3 lies 0.03 eV higher and +2 lies 0.16 eV higher. (+1/0) lies 0.62 eV above the valence-band top and 0.15 eV below the conduction-band bottom.", "At a charge of 0, it has 3 As at 2.50 to 2.60 Å and 4 Te at 2.65 to 2.85 Å, and two Te have formed a bond of 3.28 Å.", "Formation energy, not settled: 1.94 eV with the Fermi level in mid-gap (0.93 eV at the valence-band top and 2.18 eV at the conduction-band bottom), under the conditions of growth that favour the defect most, with a chemical potential, counted from the element at 0 K, of −0.31 eV for W, in equilibrium with elemental As and solid WTe₂ from the Materials Project.", "At a charge of +4 the defect can capture an electron from the conduction-band bottom, which frees 0.52 eV. Its luminescence isn't settled, since its levels aren't, so these numbers are only for information. The atoms then move, by 6.4 amu^½ Å in mass-weighted distance, and give 0.15 eV to phonons, so the emission peaks at 0.37 eV. By the forces that set off that motion, the phonons' mean energy is 14 meV, and so the Huang–Rhys factor is 11. That makes the band 0.11 eV wide at half its height in the cold, and 0.21 eV at 300 K. The two states' parabolas cross 0.24 eV up, which is the classical barrier to capture without light. Any error in HSE06's gap passes into these energies. This capture is at the level (+4/+3), 0.24 eV above the valence-band top and 0.52 eV below the conduction-band bottom. That isn't among the levels above, since the state at a charge of +3 misses being stable by 0.03 eV where it comes nearest.", "At a charge of +6, +4, +2, 0, −2, −3 and −4 at least one starting structure didn't settle, or moved atoms too far out for this cell, and is left out. Where W has a partly filled d or f shell, its levels are less sure, since r²SCAN misplaces such a shell. The spin isn't settled, since with two unpaired electrons the charge of 0 lies only about 0.07 eV higher than with none. That near the valence-band top, and at so high a charge, (+4/+1) may not lie in the gap at all, given the error of the correction for the cell's size. No sure result came of the search for a distortion that traps an electron at a charge of +4, so a lower state at a charge of +3 may have been missed.", "These further numbers aren't settled. States at a charge of +4, +2, −1, −2, −3 and −4 aren't counted, since a rearrangement reached the far half of the cell. If they are counted, then by r²SCAN+rVV10's own states, at +6, +5, +4, +3, +2, +1, 0, −1, −2, −3 and −4, (+4/+2) lies 0.30 eV above the valence-band top, (+2/−2) lies 0.22 eV below the conduction-band bottom, (−2/−4) lies 0.12 eV below the conduction-band bottom, the uncounted state at a charge of −1 misses being stable by 0.77 eV and the uncounted state at a charge of −3 misses being stable by 0.43 eV. A carrier in a wide orbital is counted from its band edge there, and moves with it from r²SCAN to HSE06. The energy of so spread an electron depends on the cell. At its one k-point, the perfect crystal's lowest empty level lies 0.09 eV above the conduction-band bottom. The formation energy in mid-gap is then 1.77 eV, under the conditions of growth that favour the defect most.", "The chemical potentials rest on energies at 0 K in r²SCAN+rVV10, by our DFT code, of the elements, the host and any competing phases, each relaxed within its symmetry and searched for lower magnetic states in small cells. Those phases were picked from lists of known and predicted crystals by earlier calculations and learned potentials' estimates, so one may have been missed. Unmeasured cells that seem to be only the host with a little of the guest weren't counted."], "on HSE06": ["The defect's levels aren't settled, since at a charge of +4, +2, −1, −2, −3 and −4 a rearrangement reached the far half of the cell. Started from the same rearrangement, the perfect supercell gains nothing that matters in PBEsol, so the rearrangement is the defect's own, and reaches too far for this cell. The study goes on without counting those runs of the defect, so none of the numbers below is settled. That leaves no calculated state at a charge of −1 and −2, though one there may be stable. It may lie far lower, so any formation energy below may be far too high, and any charge beyond those that were calculated is a guess.", "Our DFT code then relaxed the perfect cell and 20 of the defect's structures in HSE06, on the same lattice but without dispersion forces. The perfect cell's atoms moved by up to 0.03 Å, which gained 0.08 eV, and the defect's structures were given the same moves beforehand. The valence-band top and the gap of 0.73 eV are HSE06's by our DFT code for the crystal's own cell, whose atoms were relaxed likewise, but on a k-mesh and with its symmetry kept. That narrowed the gap by 0.03 eV.", "At each structure's end our DFT code searched for a lower electronic state, with the net spin free. The atoms were held in that search, so it can miss a state that is lower only once they have moved. For the states that count it found none more than 0.03 eV lower.", "At a charge of +2 the defect was also relaxed from the structure and spin that it has in DD-RSH-CAM, which gave no clearly lower state that it holds tightly.", "As the Fermi level rises through the gap, the defect's charge goes from +4 to +3, then +1, then 0. (+4/+3) lies 0.13 eV above the valence-band top and 0.60 eV below the conduction-band bottom. (+3/+1) lies 0.26 eV above the valence-band top and 0.47 eV below the conduction-band bottom. It takes more than one electron at once (negative U), and there the charge +2 lies 0.11 eV higher. (+1/0) lies 0.55 eV above the valence-band top and 0.18 eV below the conduction-band bottom.", "Counting from the valence-band top, the study from r²SCAN+rVV10's energies, in HSE06's gap of 0.76 eV on r²SCAN's structure, has (+4/+1) at 0.21 eV; (+1/0) at 0.62 eV.", "At a charge of +4, it has 4 Te at 2.50 to 2.81 Å and 3 As at 2.61 to 2.73 Å, and one As atom has moved 0.9 Å away from it.", "The defect's own relaxation in HSE06 gained 0.09 eV at +6, 0.21 eV at +5, 0.06 eV at +4, 0.12 eV at +3, 0.29 eV at +2, 0.04 eV at +1 and 0.07 eV at 0.", "At a charge of +2 the defect can capture a hole from the valence-band top, which frees 0.37 eV. Its luminescence isn't settled, since with the atoms held the charge of +3 came out below its relaxed state, so these numbers are only for information. The relaxation is −0.16 eV within the cell, and −0.01 eV with the correction for its size, which would put the emission's peak at 0.39 eV. This capture is at the level (+3/+2), 0.37 eV above the valence-band top and 0.36 eV below the conduction-band bottom. That isn't among the levels above, since the state at a charge of +2 misses being stable by 0.11 eV where it comes nearest.", "At a charge of +6, +4, +2, 0, −2, −3 and −4 at least one starting structure didn't settle, or moved atoms too far out for this cell, and is left out. Where W has a partly filled d or f shell, its levels are less sure, since its starting structures and spins come from semilocal functionals, and a hybrid too can misplace such a shell. That near the valence-band top, and at so high a charge, (+4/+3) and (+3/+1) may not lie in the gap at all, given the error of the correction for the cell's size. No sure result came of the search for a distortion that traps an electron at a charge of +4, so a lower state at a charge of +3 may have been missed.", "These further numbers aren't settled. States at a charge of +4, +2, −1, −2, −3 and −4 aren't counted, since a rearrangement reached the far half of the cell before the hybrid's own relaxation. States at a charge of −3 and −4 aren't counted, since in the hybrid even the atoms far from the defect moved a long way. If they are counted, then by HSE06's own states, at +6, +5, +4, +3, +2, +1, 0, −1, −2, −3 and −4, (+4/+2) lies 0.29 eV above the valence-band top, (+2/−2) lies 0.16 eV below the conduction-band bottom, (−2/−4) lies 0.08 eV below the conduction-band bottom, the uncounted state at a charge of −1 misses being stable by 0.71 eV, the uncounted state at a charge of −3 misses being stable by 0.34 eV, the uncounted state at a charge of −4 misses being stable by 0.51 eV and the uncounted state at a charge of −3 misses being stable by 0.88 eV. The energy of so spread an electron depends on the cell. At its one k-point, the perfect crystal's lowest empty level lies 0.16 eV above the conduction-band bottom, and the electron gains up to 0.09 eV by exchange with itself."], "on DD-RSH-CAM": ["The defect's levels aren't settled, since at a charge of +4, +2, −1, −2, −3 and −4 a rearrangement reached the far half of the cell. Started from the same rearrangement, the perfect supercell gains nothing that matters in PBEsol, so the rearrangement is the defect's own, and reaches too far for this cell. The study goes on without counting those runs of the defect, so none of the numbers below is settled. That leaves no calculated state at a charge of −1 and −2, though one there may be stable. It may lie far lower, so any formation energy below may be far too high, and any charge beyond those that were calculated is a guess.", "Our DFT code then relaxed the perfect cell and 20 of the defect's structures in DD-RSH-CAM, on the same lattice but without dispersion forces. The perfect cell's atoms moved by up to 0.02 Å, which gained 0.01 eV, and the defect's structures were given the same moves beforehand. The valence-band top and the gap of 0.60 eV are DD-RSH-CAM's by our DFT code for the crystal's own cell, whose atoms were relaxed likewise, but on a k-mesh and with its symmetry kept. That hardly changed the gap. DD-RSH-CAM's share of exact exchange falls from 100% at short range to 3% at long range, which is the inverse of the crystal's electronic permittivity, and is half way between at 0.4 Å.", "At each structure's end our DFT code searched for a lower electronic state, with the net spin free. The atoms were held in that search, so it can miss a state that is lower only once they have moved. For the states that count it found none more than 0.03 eV lower.", "At a charge of +2 the defect was also relaxed from the structure and spin that it has in HSE06, which gave no clearly lower state that it holds tightly.", "As the Fermi level rises through the gap, the defect's charge goes from +4 to +3, then +1, then 0. (+4/+3) lies 0.08 eV above the valence-band top and 0.52 eV below the conduction-band bottom. (+3/+1) lies 0.12 eV above the valence-band top and 0.49 eV below the conduction-band bottom. It takes more than one electron at once (negative U), and there the charge +2 lies 0.12 eV higher. (+1/0) lies 0.46 eV above the valence-band top and 0.15 eV below the conduction-band bottom.", "Counting from the valence-band top, the study from r²SCAN+rVV10's energies, in HSE06's gap of 0.8 eV, has (+4/+1) at 0.21 eV; (+1/0) at 0.62 eV. That puts (+4/+1) 0.55 eV and (+1/0) 0.15 eV below HSE06's conduction-band bottom.", "At a charge of +3, with one unpaired electron and 63% of the atoms' spin on one W and one Te, it has 4 Te at 2.50 to 2.81 Å and 3 As at 2.57 to 2.77 Å, and one Te atom has moved 0.9 Å away from it.", "The defect's own relaxation in DD-RSH-CAM gained 0.03 eV at +6, 0.10 eV at +5, 0.02 eV at +4, 0.01 eV at +3, 0.05 eV at +2, 0.02 eV at +1 and 0.03 eV at 0.", "At a charge of +3 the defect can capture an electron from the conduction-band bottom, which frees 0.36 eV. Its luminescence isn't settled, since its levels aren't, so these numbers are only for information. The atoms then rearrange, by 50.3 amu^½ Å in mass-weighted distance, and give 0.23 eV to phonons, so the emission peaks at 0.13 eV. An atom moves by 1.5 Å or more, even to the nearest copy of the final structure. By the forces that set off that motion, the phonons' mean energy is 10 meV, and so the Huang–Rhys factor is 24. That makes the band 0.11 eV wide at half its height in the cold, and 0.26 eV at 300 K. The two states' parabolas cross 0.02 eV up, which is the classical barrier to capture without light. Any error in DD-RSH-CAM's gap passes into these energies. This capture is at the level (+3/+2), 0.24 eV above the valence-band top and 0.36 eV below the conduction-band bottom. That isn't among the levels above, since the state at a charge of +2 misses being stable by 0.12 eV where it comes nearest.", "At a charge of +6, +4, +2, 0, −2, −3 and −4 at least one starting structure didn't settle, or moved atoms too far out for this cell, and is left out. Where W has a partly filled d or f shell, its levels are less sure, since its starting structures and spins come from semilocal functionals, and a hybrid too can misplace such a shell. That near the valence-band top, and at so high a charge, (+4/+3) and (+3/+1) may not lie in the gap at all, given the error of the correction for the cell's size. No sure result came of the search for a distortion that traps an electron at a charge of +4, so a lower state at a charge of +3 may have been missed.", "These further numbers aren't settled. States at a charge of +4, +2, −1, −2, −3 and −4 aren't counted, since a rearrangement reached the far half of the cell before the hybrid's own relaxation. States at a charge of −3 and −4 aren't counted, since in the hybrid even the atoms far from the defect moved a long way. If they are counted, then by DD-RSH-CAM's own states, at +6, +5, +4, +3, +2, +1, 0, −1, −2, −3 and −4, (+4/+2) lies 0.15 eV above the valence-band top, (+2/−2) lies 0.16 eV below the conduction-band bottom, (−2/−4) lies 0.03 eV below the conduction-band bottom, the uncounted state at a charge of −1 misses being stable by 0.71 eV, the uncounted state at a charge of −3 misses being stable by 0.31 eV, the uncounted state at a charge of −4 misses being stable by 0.48 eV and the uncounted state at a charge of −3 misses being stable by 0.98 eV. The energy of so spread an electron depends on the cell. At its one k-point, the perfect crystal's lowest empty level lies 0.14 eV above the conduction-band bottom, and the electron gains up to 0.06 eV by exchange with itself."]}, "run_times": ["HSE06 single point, with a search for lower states, in our DFT code, 2 runs (50 to 51 atoms): 313 to 1,108 s each on 8 vCPUs (AMD EPYC, Intel Xeon).", "HSE06 relaxation, with a search for lower states, in our DFT code, 22 runs (50 to 51 atoms): 403 to 3,418 s each on 8 vCPUs (AMD EPYC, Intel Xeon).", "HSE06 band edges of the host in our DFT code, 2 runs (10 atoms): 56 to 106 s each on 16 vCPUs (Intel Xeon).", "HSE06 relaxation of the host's own cell in our DFT code (10 atoms): 131 s on 8 vCPUs (Intel Xeon).", "DD-RSH-CAM single point, with a search for lower states, in our DFT code, 2 runs (50 to 51 atoms): 468 to 713 s each on 8 vCPUs (AMD EPYC, Intel Xeon).", "DD-RSH-CAM relaxation, with a search for lower states, in our DFT code, 21 runs (50 to 51 atoms): 477 to 4,920 s each on 8 vCPUs (AMD EPYC, Intel Xeon).", "DD-RSH-CAM band edges of the host in our DFT code, 2 runs (10 atoms): 115 to 121 s each on 16 vCPUs (Intel Xeon).", "DD-RSH-CAM relaxation of the host's own cell in our DFT code (10 atoms): 118 s on 8 vCPUs (Intel Xeon)."]}